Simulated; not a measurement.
{"formula": "BaCu3Zn", "space_group": "P2_1/m", "property": "optical response and colour of a metal", "method": {"name": "r²SCAN", "program": "dft", "known_error": "In our tests on 21 metals, its reflectance near 633 nm missed the measured one by 4 percentage points in the median, but by 19 to 28 in copper, TiN and AuAl₂, and in an earlier test by 38 in VN."}, "notes": ["The spectrum is that of independent particles, without local fields or spin–orbit coupling. The free electrons' damping isn't calculated, but taken as 0.1 eV. The transitions between bands are smeared by 0.1 eV, and their lifetimes, which would smooth peaks and dips, are left out.", "A reflectance is a flat surface's at normal incidence, and the colour is that of its mirror reflection in daylight. They and ε are means over polarisations. The film is free-standing and has that mean ε, and the sunlight is AM1.5G. The sphere is far smaller than the wavelength, and a value for a range is a mean over photon energy.", "r²SCAN puts the filled d bands of Cu too high, so any transitions from them begin too low, in a true metal by some tenths of an eV.", "The lowest plasmon is taken as the first energy at which ε₁ rises through zero with an ε₂ under 2, or under 5 if that zero is sharp. The strongest peak of energy loss can lie far higher."], "structure": {"cell": {"a": 4.848, "b": 6.403, "c": 6.926, "beta": 92.77}, "sites": [["Ba", "2e", 0.2235, 0.25, 0.1554], ["Cu", "2e", 0.0176, 0.25, 0.6866], ["Cu", "4f", 0.2533, 0.5512, 0.5546], ["Zn", "2e", 0.5148, 0.25, 0.701]], "relaxed_in": "r²SCAN", "starting_structure": "a calculated one from the Alexandria database"}, "values": {"unscreened_plasma_energy_of_free_electrons_eV": 3.69, "least_unscreened_plasma_energy_over_polarisations_eV": 2.2, "polarisation_of_plasmon_and_onset": "in the direction in which the crystal conducts best", "lowest_plasmon_eV": 7.78, "interband_onset_eV": null, "reflectance_percent": {"450 nm": 57, "550 nm": 60, "633 nm": 65, "650 nm": 66}, "permittivity_at_633_nm": {"ε1": -8.7, "ε2": 13}, "interband_ε2": {"0.5 eV": 36, "0.75 eV": 39, "1 eV": 30, "1.25 eV": 29, "1.5 eV": 26, "2 eV": 13, "3 eV": 7.6, "5 eV": 4.1}, "plasmonic_quality_−ε1/ε2_at_633_nm": 0.65, "colour_CIELAB": {"L*": 82, "a*": 1, "b*": 4, "C*": 4}, "sunlight_absorbed_by_an_opaque_piece_percent": 38, "daylight_through_a_10_nm_film_percent": 35, "width_of_hyperbolic_range_eV": 0.0, "absorption_of_a_small_sphere_in_water_um2_per_um3": {"400 to 700 nm": 24, "700 to 1350 nm": 4.0}, "mean_interband_ε2_from_800_to_2500_nm": 32}, "ground_state": {"method": "r²SCAN", "program": "dft", "energy_above_hull_meV_per_atom": 45, "magnetic_order": "none"}, "notes_on_the_results": {"notes": ["The free electrons' plasma energy is 3.69 eV (4.6 along b, 3.9 along a and 2.2 along c). The plasmon is given for light polarised in the direction in which the crystal conducts best. That polarisation's ε₁ first rises through zero at 0.96 eV, but with an ε₂ of 28 that is too damped to count as a plasmon. The lowest zero that is sharp, or has little loss, is the plasmon at 7.78 eV.", "For light polarised in the direction in which the crystal conducts best, the ε₂ of the transitions between bands is already over 1 at 0.3 eV, the lowest energy that is looked at, so no onset is given. A clear window, in which it stays under 1 just above the plasmon, is looked for only where the plasmon lies under 5 eV.", "At 633 nm, by axis, ε is −14 + 16i along b, −14 + 8.6i perpendicular to the bc plane and 1.5 + 16i along c. Depending on the polarisation, the reflectance runs from 49 to 77%, a contrast of 28 points.", "The absorption of a small sphere of it in water has no strong, clear peak between 0.5 and 5 eV, but rises to 105 μm² per μm³ by 5 eV. The sphere's plasmon needs ε₁ near −3.5 and a small ε₂.", "From 0.54 eV to 2.67 eV, ε₁ is negative for one polarisation and positive for another, and that is the widest of several such stretches. But to count as hyperbolic it has to be larger in size than ε₂ in both, and no such range is 0.05 eV wide. Within that stretch it comes nearest at 1.39 eV, where ε is −27 + 33i at 4° from a and 13 + 17i nearly perpendicular to the ab plane."]}, "run_times": {"this_property": ["r²SCAN single point with independent-particle optics (10 atoms, 280 k-points, 140-point k-mesh for the optics, 152 bands, k·p interpolation between the k-points): 44 s on 16 vCPUs (Intel Xeon)."]}}